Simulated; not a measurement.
{"formula": "Zr3Ir2Au3", "space_group": "P-62m", "property": "optical response and colour of a metal", "method": {"name": "r²SCAN", "program": "dft", "known_error": "In our tests on 21 metals, its reflectance near 633 nm missed the measured one by 4 percentage points in the median, but by 19 to 28 in copper, TiN and AuAl₂, and in an earlier test by 38 in VN."}, "notes": ["The spectrum is that of independent particles, without local fields or spin–orbit coupling. The free electrons' damping isn't calculated, but taken as 0.1 eV. The transitions between bands are smeared by 0.1 eV, and their lifetimes, which would smooth peaks and dips, are left out.", "A reflectance is a flat surface's at normal incidence, and the colour is that of its mirror reflection in daylight. They and ε are means over polarisations. The film is free-standing and has that mean ε, and the sunlight is AM1.5G. The sphere is far smaller than the wavelength, and a value for a range is a mean over photon energy. The dip is the lowest clear local minimum from 390 to 750 nm, and its place is only rough.", "r²SCAN puts the filled d bands of Au too high, so any transitions from them begin too low, in a true metal by some tenths of an eV.", "The lowest plasmon is taken as the first energy at which ε₁ rises through zero with an ε₂ under 2, or under 5 if that zero is sharp. The strongest peak of energy loss can lie far higher. Over 8 eV ε₁ often grazes zero, so the plasmon can be many eV wide, and another zero could have counted. Its energy hasn't been tested against measurement."], "structure": {"cell": {"a": 7.305, "c": 3.225}, "sites": [["Zr", "3f", 0.4088, 0, 0], ["Ir", "2d", "1/3", "2/3", 0.5], ["Au", "3g", 0.7721, 0, 0.5]], "relaxed_in": "r²SCAN", "starting_structure": "a guess, made by putting other elements into a known structure and scaling its cell"}, "values": {"unscreened_plasma_energy_of_free_electrons_eV": 3.58, "least_unscreened_plasma_energy_over_polarisations_eV": 3.5, "polarisation_of_plasmon_and_onset": "none, as they are those of the mean ε", "lowest_plasmon_eV": 12.86, "interband_onset_eV": null, "reflectance_percent": {"450 nm": 50, "550 nm": 46, "633 nm": 51, "650 nm": 53}, "permittivity_at_633_nm": {"ε1": -0.31, "ε2": 16}, "dip_in_reflectance": {"wavelength_nm": 540, "reflectance_percent": 46}, "interband_ε2": {"0.5 eV": 78, "0.75 eV": 59, "1 eV": 39, "1.25 eV": 37, "1.5 eV": 25, "2 eV": 16, "3 eV": 16, "5 eV": 10}, "plasmonic_quality_−ε1/ε2_at_633_nm": 0.02, "colour_CIELAB": {"L*": 75, "a*": 4, "b*": -2, "C*": 5}, "sunlight_absorbed_by_an_opaque_piece_percent": 42, "daylight_through_a_10_nm_film_percent": 28, "width_of_hyperbolic_range_eV": 0.0, "absorption_of_a_small_sphere_in_water_um2_per_um3": {"400 to 700 nm": 14, "700 to 1350 nm": 5.0}, "mean_interband_ε2_from_800_to_2500_nm": 46}, "ground_state": {"method": "r²SCAN", "program": "dft", "energy_above_hull_meV_per_atom": 6, "magnetic_order": "none"}, "notes_on_the_results": {"notes": ["The free electrons' plasma energy is 3.58 eV (3.5 across c and 3.7 along c). The mean ε₁ first rises through zero at 1.98 eV, but with an ε₂ of 16 that is too damped to count as a plasmon. The lowest zero that is sharp, or has little loss, is the plasmon at 12.86 eV.", "The mean ε₂ of the transitions between bands is already over 1 at 0.3 eV, the lowest energy that is looked at, so no onset is given. A clear window, in which it stays under 1 just above the plasmon, is looked for only where the plasmon lies under 5 eV.", "At 633 nm, by axis, ε is 1.5 + 17i across c and −3.9 + 13i along c. Depending on the polarisation, it reflects 50% across c and 54% along c, a contrast of 4 points.", "The absorption of a small sphere of it in water has no strong, clear peak between 0.5 and 5 eV, but rises to 48 μm² per μm³ by 5 eV. The sphere's plasmon needs ε₁ near −3.5 and a small ε₂.", "From 2.92 eV to 3.71 eV, ε₁ is negative for one polarisation and positive for another, and that is the widest of several such stretches. But to count as hyperbolic it has to be larger in size than ε₂ in both, and no such range is 0.05 eV wide. Within that stretch it comes nearest at 3.32 eV, where ε is 2.9 + 13i across c and −4.0 + 13i along c."]}, "run_times": {"this_property": ["r²SCAN single point with independent-particle optics (8 atoms, 504 k-points, 134 bands, k·p interpolation between the k-points): 87 s on 4 vCPUs (AMD EPYC)."]}}